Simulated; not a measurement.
{"material": "amorphous Tm₀.₆Al₀.₄O₁.₅ on GaN", "family": "amorphous insulators on GaN and silicon carbide", "design": {"channel": "GaN", "host": "Tm", "guest": "Al", "share": 0.4, "nitrogen": 0}, "what": "one cell of amorphous Tm₀.₆Al₀.₄O₁.₅", "formula": "Al17Tm25O63", "method": "Quenched from the melt with the learned potential PET-MAD, which also gave the vibrations, and relaxed with its cell in r²SCAN (our DFT code). The gap with vibrations is from one snapshot, so its difference from the gap at rest is noisy. A gap is at Γ. It passes over one filled level for every 20 anions, and up to as many empty ones that are spread over fewer than ten atoms. The optical permittivity is from r²SCAN in VASP.", "check_against_measurements": {"summary": "Barriers for holes were compared with 18 photoemission values from three groups, mostly of simple oxides on GaN. A change of insulator within one group's values was 0.63 eV off, against 1.03 eV for predicting no change, but among the metal oxides alone it was hardly better than predicting no change. Barriers for electrons failed the same check (1.6 eV off, no better than no change), and oxynitrides, the interface's own dipole and the other properties are unchecked.", "properties": {"barrier for holes": {"bar": "missed, with an error in a change of 0.63 eV, where 0.5 was allowed and predicting no change gives 1.03", "least_change_taken_as_resolved": "0.65 eV"}}, "failed": {"barrier for electrons": "an error in a change of 1.63 eV, against a bar of 0.50 and 1.60 for predicting no change"}}, "known_limit": "Against 12 measured cases on GaN and SiC, ten of this method's conduction edges were within about 0.8 eV, as often high as low. MgO's was about 3 eV too low, and that of an oxide of Al and Ti 1.5 eV too high. So a change in the barrier for electrons between insulators was no better than predicting none. Where our DFT code holds a lanthanide's 4f shell in the core, it uses pslibrary's PAW files with an added f projector. That projector was set by agreement with VASP, so a repeat in VASP isn't wholly independent.", "caveats": ["The learned potential treated Tm as Lu. DFT has Tm with its 4f shell in the core, so the edges leave out any 4f levels.", "By our own rule, a cell is partly crystallised if its cations' strongest Bragg peak is over half a perfect crystal's. Glassy ones have 0.15 to 0.4 of it, and some lie between.", "The hybrid's gaps of these glasses can miss those of real films by about 2 eV either way. Silica's is 9.9 eV against a measured 8.9 (Afanas'ev and Stesmans, 2000), and MgO's barriers on GaN are 2.3 eV for holes and 0.1 for electrons, against a measured 1.2 and 2.8 (Supardan and colleagues, 2019)."], "quench_ps": 14.4, "partly_crystallised": false, "density_g_cm3": 7.138, "optical_permittivity_zz": 3.421, "gap_ev": {"r2scan": 4.508, "hse06": 5.523, "dielectric_dependent_pbe0": 6.66, "dielectric_dependent_pbe0_with_vibrations": 6.515}, "cations": {"Al": {"anions_around": 4.412, "median_bond_angstrom": 1.793}, "Tm": {"anions_around": 6.68, "median_bond_angstrom": 2.27}}, "largest_force_left_ev_angstrom": 0.014, "structure_from_learned_potential": {"lattice_angstrom": [[10.964, 0.0, 0.0], [0.0, 10.964, 0.0], [0.0, 0.0, 10.964]], "sites_fractional": [["O", 0.3798, 0.938, 0.7094], ["Tm", 0.9781, 0.291, 0.4879], ["O", 0.9009, 0.0464, 0.9174], ["O", 0.2664, 0.8735, 0.4728], ["O", 0.2516, 0.3868, 0.8037], ["O", 0.6033, 0.3367, 0.3054], ["Al", 0.4866, 0.4884, 0.6106], ["Al", 0.5361, 0.1613, 0.0493], ["Tm", 0.7419, 0.2221, 0.2185], ["Al", 0.1268, 0.6618, 0.0844], ["Al", 0.2398, 0.0237, 0.7454], ["Al", 0.5009, 0.6593, 0.3658], ["Tm", 0.7919, 0.6694, 0.2008], ["O", 0.8468, 0.4077, 0.5667], ["O", 0.412, 0.9327, 0.1528], ["O", 0.6482, 0.8188, 0.8199], ["Al", 0.856, 0.5005, 0.6919], ["O", 0.1048, 0.0256, 0.6554], ["O", 0.7586, 0.0652, 0.3475], ["Tm", 0.9914, 0.4001, 0.206], ["O", 0.4373, 0.753, 0.9051], ["O", 0.6076, 0.3069, 0.0568], ["Tm", 0.6268, 0.4341, 0.9012], ["Al", 0.6003, 0.7129, 0.9539], ["O", 0.2097, 0.6562, 0.3959], ["O", 0.0587, 0.165, 0.3561], ["O", 0.5765, 0.8797, 0.5699], ["O", 0.7057, 0.0761, 0.7543], ["O", 0.2848, 0.6926, 0.6762], ["Tm", 0.4783, 0.7604, 0.6987], ["Tm", 0.731, 0.4639, 0.4093], ["Al", 0.2675, 0.3051, 0.6584], ["O", 0.9286, 0.7825, 0.8482], ["Tm", 0.7027, 0.9781, 0.9324], ["O", 0.3838, 0.6117, 0.2585], ["O", 0.8573, 0.3371, 0.3341], ["O", 0.6261, 0.591, 0.2894], ["O", 0.562, 0.1394, 0.5638], ["Al", 0.2409, 0.5228, 0.3127], ["O", 0.3029, 0.1641, 0.3868], ["Tm", 0.2489, 0.2552, 0.9931], ["O", 0.9091, 0.2365, 0.1146], ["Tm", 0.7109, 0.2707, 0.6689], ["Tm", 0.0287, 0.902, 0.0098], ["O", 0.2041, 0.8012, 0.0919], ["Tm", 0.7137, 0.0117, 0.5432], ["O", 0.3582, 0.4127, 0.0267], ["Al", 0.875, 0.9595, 0.3103], ["O", 0.8569, 0.5017, 0.1044], ["O", 0.1712, 0.8987, 0.8556], ["Al", 0.7884, 0.7592, 0.7592], ["O", 0.8627, 0.1538, 0.5876], ["O", 0.4799, 0.8171, 0.3521], ["Tm", 0.924, 0.0277, 0.7201], ["O", 0.6048, 0.3955, 0.5501], ["O", 0.3921, 0.1747, 0.1201], ["O", 0.3021, 0.1053, 0.8736], ["O", 0.9723, 0.7181, 0.0859], ["O", 0.4914, 0.6233, 0.5221], ["O", 0.3413, 0.3876, 0.3076], ["Al", 0.2128, 0.2829, 0.3234], ["O", 0.4978, 0.0663, 0.3346], ["O", 0.7762, 0.8316, 0.3134], ["O", 0.7889, 0.4008, 0.7991], ["O", 0.7363, 0.6271, 0.8907], ["O", 0.1065, 0.089, 0.034], ["Tm", 0.1139, 0.7271, 0.7736], ["Tm", 0.3478, 0.9174, 0.9673], ["Tm", 0.2963, 0.8067, 0.2698], ["Tm", 0.475, 0.2697, 0.4353], ["O", 0.6661, 0.8101, 0.0701], ["O", 0.5196, 0.0446, 0.9349], ["Al", 0.9754, 0.1751, 0.9859], ["Tm", 0.6041, 0.9239, 0.2348], ["O", 0.313, 0.1515, 0.6447], ["Al", 0.0851, 0.103, 0.1991], ["O", 0.5396, 0.5718, 0.0174], ["Al", 0.2144, 0.7286, 0.5341], ["O", 0.1052, 0.3151, 0.6403], ["O", 0.1545, 0.261, 0.1737], ["O", 0.9995, 0.5219, 0.7674], ["Al", 0.0888, 0.3874, 0.7841], ["Tm", 0.4858, 0.1169, 0.7559], ["O", 0.8706, 0.6014, 0.3639], ["Tm", 0.4877, 0.4498, 0.1716], ["O", 0.829, 0.8786, 0.6426], ["O", 0.9731, 0.9209, 0.4293], ["O", 0.803, 0.6435, 0.6462], ["O", 0.4979, 0.5456, 0.7613], ["O", 0.1439, 0.5402, 0.1814], ["O", 0.6611, 0.0738, 0.1104], ["Tm", 0.1345, 0.019, 0.4604], ["O", 0.1518, 0.6113, 0.933], ["O", 0.0473, 0.2928, 0.9049], ["O", 0.1189, 0.4038, 0.3772], ["Tm", 0.8981, 0.7462, 0.4927], ["Tm", 0.3526, 0.5535, 0.9], ["Al", 0.3616, 0.0714, 0.2414], ["O", 0.3678, 0.388, 0.5693], ["O", 0.5546, 0.2911, 0.7915], ["O", 0.0638, 0.7338, 0.5876], ["Tm", 0.4326, 0.9781, 0.5028], ["O", 0.2089, 0.0022, 0.2562], ["O", 0.9628, 0.988, 0.1822], ["Tm", 0.913, 0.5874, 0.9448]]}, "structure_after_r2scan": {"lattice_angstrom": [[10.942, -0.174, 0.095], [-0.174, 10.918, 0.09], [0.095, 0.09, 11.084]], "sites_fractional": [["O", 0.3796, 0.9368, 0.7036], ["Tm", 0.9794, 0.2941, 0.4866], ["O", 0.9002, 0.0462, 0.9195], ["O", 0.2633, 0.8717, 0.467], ["O", 0.2521, 0.3867, 0.8036], ["O", 0.6018, 0.3383, 0.3071], ["Al", 0.4883, 0.4885, 0.6109], ["Al", 0.5356, 0.1615, 0.0469], ["Tm", 0.7373, 0.2252, 0.219], ["Al", 0.1256, 0.663, 0.0827], ["Al", 0.2414, 0.0207, 0.7453], ["Al", 0.5015, 0.6588, 0.3653], ["Tm", 0.7937, 0.6718, 0.2007], ["O", 0.8499, 0.4109, 0.5666], ["O", 0.414, 0.9322, 0.1552], ["O", 0.6487, 0.8186, 0.8211], ["Al", 0.8625, 0.5022, 0.6905], ["O", 0.107, 0.018, 0.6568], ["O", 0.7559, 0.0649, 0.3437], ["Tm", 0.994, 0.3966, 0.2045], ["O", 0.4355, 0.7541, 0.9062], ["O", 0.6055, 0.3097, 0.0559], ["Tm", 0.6224, 0.4367, 0.8982], ["Al", 0.5989, 0.7151, 0.9553], ["O", 0.2131, 0.6499, 0.3992], ["O", 0.0587, 0.1642, 0.3552], ["O", 0.5795, 0.8766, 0.5697], ["O", 0.706, 0.0788, 0.7551], ["O", 0.2835, 0.693, 0.6728], ["Tm", 0.4789, 0.7594, 0.7], ["Tm", 0.7308, 0.464, 0.4087], ["Al", 0.267, 0.3052, 0.6602], ["O", 0.9309, 0.7857, 0.8485], ["Tm", 0.7003, 0.98, 0.9322], ["O", 0.3854, 0.6132, 0.2572], ["O", 0.8573, 0.3372, 0.3357], ["O", 0.6249, 0.5907, 0.288], ["O", 0.5658, 0.1369, 0.5623], ["Al", 0.2418, 0.521, 0.312], ["O", 0.2993, 0.1623, 0.389], ["Tm", 0.2494, 0.2516, 0.9899], ["O", 0.9078, 0.2348, 0.1165], ["Tm", 0.7129, 0.2725, 0.6696], ["Tm", 0.0276, 0.901, 0.0068], ["O", 0.2046, 0.8034, 0.0923], ["Tm", 0.7186, 0.0127, 0.5431], ["O", 0.3559, 0.4128, 0.0274], ["Al", 0.8733, 0.9619, 0.3101], ["O", 0.8573, 0.4989, 0.1089], ["O", 0.173, 0.8972, 0.8582], ["Al", 0.7897, 0.758, 0.7649], ["O", 0.8664, 0.155, 0.5883], ["O", 0.4794, 0.8172, 0.3543], ["Tm", 0.9254, 0.0294, 0.7227], ["O", 0.6053, 0.3957, 0.5525], ["O", 0.3903, 0.1726, 0.1159], ["O", 0.3039, 0.1024, 0.8722], ["O", 0.9716, 0.7164, 0.0827], ["O", 0.4961, 0.623, 0.5209], ["O", 0.3414, 0.3867, 0.3064], ["Al", 0.2115, 0.279, 0.322], ["O", 0.4962, 0.0692, 0.3322], ["O", 0.7729, 0.8325, 0.3096], ["O", 0.7892, 0.4052, 0.7998], ["O", 0.7367, 0.6296, 0.8951], ["O", 0.1061, 0.0905, 0.0338], ["Tm", 0.1133, 0.7278, 0.7714], ["Tm", 0.3468, 0.9165, 0.9715], ["Tm", 0.296, 0.8037, 0.2698], ["Tm", 0.4721, 0.2678, 0.4391], ["O", 0.6647, 0.8131, 0.0692], ["O", 0.5189, 0.0457, 0.9347], ["Al", 0.974, 0.1739, 0.9899], ["Tm", 0.6052, 0.9255, 0.2339], ["O", 0.3139, 0.1541, 0.6471], ["Al", 0.0873, 0.0998, 0.1992], ["O", 0.5364, 0.5723, 0.0152], ["Al", 0.2135, 0.725, 0.5326], ["O", 0.1042, 0.3141, 0.6426], ["O", 0.156, 0.2603, 0.1726], ["O", 0.0051, 0.5231, 0.7653], ["Al", 0.0897, 0.3875, 0.784], ["Tm", 0.4865, 0.1142, 0.7542], ["O", 0.8675, 0.6083, 0.3651], ["Tm", 0.4871, 0.4492, 0.1715], ["O", 0.8293, 0.8797, 0.6467], ["O", 0.9649, 0.9277, 0.4326], ["O", 0.8058, 0.644, 0.6526], ["O", 0.4967, 0.547, 0.7598], ["O", 0.145, 0.5443, 0.1828], ["O", 0.6599, 0.0774, 0.1075], ["Tm", 0.1361, 0.019, 0.4617], ["O", 0.1494, 0.6121, 0.9335], ["O", 0.0451, 0.2946, 0.907], ["O", 0.1202, 0.4016, 0.3738], ["Tm", 0.8959, 0.7485, 0.4962], ["Tm", 0.3498, 0.554, 0.902], ["Al", 0.362, 0.0709, 0.2404], ["O", 0.3673, 0.3898, 0.5679], ["O", 0.5547, 0.2913, 0.7897], ["O", 0.0624, 0.7339, 0.5857], ["Tm", 0.4368, 0.9699, 0.4985], ["O", 0.2084, 0.001, 0.2551], ["O", 0.9638, 0.9843, 0.1823], ["Tm", 0.9116, 0.5808, 0.9453]]}, "run_times": ["r²SCAN and HSE06 on the channel's crystal in our DFT code (4 atoms): 11 s on 16 vCPUs (Intel Xeon).", "melt, quench and vibrations of the glass with PET-MAD, 6 runs (105 atoms): 1,740 to 2,199 s each on 4 vCPUs (AMD EPYC).", "r²SCAN relaxation of the glass in our DFT code, 6 runs (105 atoms): 150 to 764 s each on 16 vCPUs (Intel Xeon).", "levels of the glass in our DFT code, once with HSE06 and twice with dielectric-dependent PBE0, 6 runs (105 atoms): 295 to 700 s each on 16 vCPUs (Intel Xeon).", "melt and quench of the insulator on the channel with PET-MAD, 10 runs (287 atoms): 1,107 to 1,743 s each on 16 vCPUs (AMD EPYC, Intel Xeon).", "r²SCAN relaxation of the stack in our DFT code, 10 runs (377 atoms): 542 to 1,659 s each on 16 vCPUs (Intel Xeon)."]}